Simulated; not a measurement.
{"formula": "Ag(O2)F", "space_group": "C222_1", "property": "band gap", "method": {"name": "HSE06, without phonons or spin–orbit coupling", "program": "dft", "known_error": "We have no test on such magnets, and in our tests on 44 magnetic insulators of 3d metals HSE06 missed the measured gap by 0.7 eV on average."}, "notes": ["HSE06's band edges were sought on its k-mesh, at points where the ground state's bands lie at or near their edges, and where its own levels pointed to a narrower gap. So a place that symmetry doesn't fix is usually taken from those bands, and is only rough.", "Coordinates of k are in the reciprocal axes of the conventional cell.", "The remaining notes are on the crystal's structure and ground state.", "r²SCAN can choose the wrong magnetic order, or give one to a crystal that really has none."], "caution": "The crystal's structure or ground state is in some doubt; see the notes after the results.", "values": {"band_gap_eV": 2.32, "gap_type": "indirect", "valence_top_at": "near k = (0.24, 0.54, 0.18)", "conduction_bottom_at": "near k = (0, 0.65, 0.44)", "least_direct_gap_eV": 2.43, "least_direct_gap_at": "near k = (0.27, 0.36, 0.29)", "sizes_of_the_largest_moments_within_atomic_spheres_μB": {"O": 0.52}}, "structure": {"cell": {"a": 4.325, "b": 12.856, "c": 4.155}, "sites": [["Ag", "4b", 0, 0.1715, 0.25], ["O", "8c", 0.242, 0.0458, 0.546], ["F", "4b", 0, 0.7463, 0.25]], "relaxed_in": "r²SCAN", "starting_structure": "a calculated one from the Open Quantum Materials Database"}, "ground_state": {"method": "r²SCAN", "program": "dft", "energy_above_hull_meV_per_atom": 69, "band_gap_eV": 1.21, "magnetic_order": "antiferromagnetic"}, "notes_on_the_results": {"notes": ["The remaining notes are on the crystal's structure and ground state.", "The crystal's relaxation began in space group P2_1 with 8 atoms in the primitive cell, and ended within 0.03 Å of the higher symmetry of space group C222_1.", "Only estimates put some other structures of this formula higher, so one may still be lower. They rest partly on a stored DFT result in the DFT code's r²SCAN+D3, shifted by a fit to the scale of the DFT code's r²SCAN, and partly on a structure that a learned potential relaxed, and DFT didn't."]}, "run_times": {"this_property": ["HSE06 single point with band energies (8 atoms, 75 k-points, bands at 17 k-points, spin-polarised): 38 s on 16 vCPUs (AMD EPYC)."]}}